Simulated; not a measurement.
{"formula": "InN", "space_group": "P6_3mc", "property": "the optical frequencies, with the atoms that move in each", "method": {"name": "lattice dynamics at Γ, starting from the crystal as relaxed in revPBE+D3", "program": "our DFT code", "run_in": "revPBE+D3", "as_run": ["Our DFT code calculated the vibrations at Γ by perturbation theory in revPBE+D3, for the relaxed crystal."], "in_general": "The harmonic frequencies at the zone centre of the primitive cell are calculated in the ground state's own method and magnetic order, for a metal or an insulator. They leave out the longitudinal shift, anharmonicity and the rest of the zone, so they can't show that a crystal is stable. Against 15 or more crystals' measurements, r²SCAN's and HSE06's highest frequency was typically 2 or 3% off, more if soft. Our DFT code gives the force constants, or VASP the forces on displaced atoms, from which our own scripts take them. The scripts impose the crystal's symmetry and the acoustic sum rule, and find the modes."}, "notes": ["Our DFT code calculated the vibrations at Γ by perturbation theory in revPBE+D3, for the relaxed crystal."], "values": {"lowest_optical_vibration_at_Γ_in_cm⁻¹": 80, "highest_vibration_at_Γ_without_the_longitudinal_shift_in_cm⁻¹": 559}, "structure": {"cell": {"a": 3.553, "c": 5.744}, "sites": [["In", "2b", "1/3", "2/3", 0], ["N", "2b", "1/3", "2/3", 0.3786]], "relaxed_in": "revPBE+D3", "starting_structure": "a measured one from the Crystallography Open Database"}, "notes_on_the_results": {"notes": ["Optical vibrations at Γ in cm⁻¹, each with the element that has the largest share of its kinetic energy: 80 (×2, 92% In), 219 (99% In), 437 (89% N), 461 (×2, 89% N), 476 (×2, 92% N), 559 (99% N).", "Each element's frequency in cm⁻¹, if one of its atoms moved in every primitive cell, all in step, with the other atoms held, as a root mean square over sites and directions: In 167 and N 461. That leaves out the forces between an atom and its own copies, the nearest 3.6 Å away, so an atom that moved alone could be far faster. The root mean square of all the frequencies at Γ, with the three acoustic ones as zero, is 347 cm⁻¹."]}, "run_times": {"this_calculation": ["Our DFT code, revPBE+D3 DFPT Γ-point phonons with their ground state (4 atoms, 4,332 k-points): 41 s on 16 vCPUs (Intel Xeon)."]}}